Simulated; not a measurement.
{"formula": "AuSnSe4", "space_group": "C2/m", "property": "Bader charges", "method": {"name": "r²SCAN+rVV10, with Bader's analysis of the density", "program": "our DFT code", "known_error": "In our tests on over 100 crystals, our DFT code's and VASP's mean charges of an element differed by 0.01 e in the median, and by about 0.3 e at most, in perchlorates, where our DFT code's match a calculation with all the electrons."}, "notes": ["Sites are numbered by element in the order of the structure's list, and are given only where an element's atoms differ by 0.05 e or more.", "A Bader charge is not an oxidation state: in a salt it's usually smaller, and in an alloy it also counts how the atoms share the space.", "Our own script averages the atoms' charges, and gives any maximum of the density on a bond between two like atoms of a non-metal or metalloid to those atoms.", "Electrons between the atoms, as in an electride, count as an atom's unless the density has a maximum there.", "The values leave out spin–orbit coupling."], "values": {"mean_charges_e": {"Au": 0.14, "Sn": 1.31, "Se": -0.36}, "charges_of_unlike_sites_e": {"Se1": -0.45, "Se2": -0.27}, "mean_basin_volumes_Å3": {"Au": 20.1, "Sn": 17.2, "Se": 25.0}}, "structure": {"cell": {"a": 12.374, "b": 3.889, "c": 6.67, "beta": 121.13}, "sites": [["Au", "2a", 0, 0, 0], ["Sn", "2d", 0, 0.5, 0.5], ["Se", "4i", 0.1313, 0, 0.4369], ["Se", "4i", 0.3469, 0, 0.0217]], "relaxed_in": "r²SCAN+rVV10", "starting_structure": "a calculated one from the Alexandria database"}, "ground_state": {"method": "r²SCAN+rVV10", "program": "our DFT code", "energy_above_hull_meV_per_atom": 69, "magnetic_order": "none"}, "run_times": {"this_property": ["Our DFT code, r²SCAN+rVV10 single point with Bader charges (6 atoms, 675 k-points): 12 s on 16 vCPUs (AMD EPYC)."]}}